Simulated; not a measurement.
{"series": "A free film of polar orthorhombic (Pca2₁) Hf0.5Zr0.5O2 with (001) faces, 6 layers of cations thick, with 1 × (OH⁻ added on the polarisation's positive face and H⁺ added on its negative one) in the cell", "what_changes": "the strain", "about": "These values are gathered from the members' own records, and the series may have further members that aren't given here. A pair of members is compared in the methods that have both. The methods disagree on it if two put it in opposite orders, each by more than any stated margin, and it's otherwise too close to tell if one is within that margin. Signs are counted likewise. A percentage is null where the mean size is within the margin. Agreement between methods doesn't show that they're right.", "quantities": [{"quantity": "the mean surface energy of its two faces, against free H2O at 0 K, in J/m²", "methods_and_checks": ["Single points, in VASP unless another code is named, on r²SCAN+rVV10 structures that the learned potential PET-MAD searched, at 0 K with static nuclei. One-shot HSE06 is HSE06's energy and levels on r²SCAN+rVV10's orbitals, without self-consistency. It hasn't been checked against measurements. A search with twice the effort, from another seed, found a lower form, by over 0.02 J/m², in 3 of 34 films with an ending or moved ions that keep their phase. The largest gain was 0.09 J/m², or 8% of their mean surface energy. The records give the forms so found, but a film with no such start may have missed as much."], "members": [{"member": "at -3% biaxial strain", "r²SCAN+rVV10": 1.486, "r²SCAN": 1.281, "PBEsol": 1.195, "LDA": 1.311, "one-shot HSE06": 1.219, "HSE06": 1.215}, {"member": "at -1.5% biaxial strain", "r²SCAN+rVV10": 1.488, "r²SCAN": 1.29, "PBEsol": 1.201, "LDA": 1.31, "one-shot HSE06": 1.227, "HSE06": 1.223}, {"member": "at its crystal's own lattice", "r²SCAN+rVV10": 1.472, "r²SCAN": 1.28, "PBEsol": 1.194, "LDA": 1.298, "one-shot HSE06": 1.214, "HSE06": 1.21}, {"member": "at +1.5% biaxial strain", "r²SCAN+rVV10": 1.446, "r²SCAN": 1.263, "PBEsol": 1.175, "LDA": 1.272, "one-shot HSE06": 1.198, "HSE06": 1.194}, {"member": "at +3% biaxial strain", "note": "Its faces have over 11 μC/cm² of uncancelled charge."}, {"member": "with its lattice free", "r²SCAN+rVV10": 1.428, "r²SCAN": 1.24, "PBEsol": 1.154, "LDA": 1.25, "one-shot HSE06": 1.169, "HSE06": 1.166}], "agreement": {"margin": 0.02, "all methods": {"on_each_member's_sign": {"agree": 5, "disagree": 0}, "on_each_pair's_order": {"agree": 4, "disagree": 0, "too_close_to_tell": 6}}, "r²SCAN against r²SCAN+rVV10": {"on_each_member's_sign": {"agree": 5, "disagree": 0}, "on_each_pair's_order": {"agree": 4, "disagree": 0, "too_close_to_tell": 6}, "mean_difference": -0.193, "mean_absolute_difference_as_percent_of_the_mean_size": 13.2, "mean_absolute_difference_in_changes_between_members_as_percent_of_their_mean_size": 33.8}, "PBEsol against r²SCAN+rVV10": {"on_each_member's_sign": {"agree": 5, "disagree": 0}, "on_each_pair's_order": {"agree": 4, "disagree": 0, "too_close_to_tell": 6}, "mean_difference": -0.28, "mean_absolute_difference_as_percent_of_the_mean_size": 19.1, "mean_absolute_difference_in_changes_between_members_as_percent_of_their_mean_size": 33.1}, "LDA against r²SCAN+rVV10": {"on_each_member's_sign": {"agree": 5, "disagree": 0}, "on_each_pair's_order": {"agree": 6, "disagree": 0, "too_close_to_tell": 4}, "mean_difference": -0.176, "mean_absolute_difference_as_percent_of_the_mean_size": 12.0, "mean_absolute_difference_in_changes_between_members_as_percent_of_their_mean_size": 7.5}, "one-shot HSE06 against r²SCAN+rVV10": {"on_each_member's_sign": {"agree": 5, "disagree": 0}, "on_each_pair's_order": {"agree": 5, "disagree": 0, "too_close_to_tell": 5}, "mean_difference": -0.259, "mean_absolute_difference_as_percent_of_the_mean_size": 17.7, "mean_absolute_difference_in_changes_between_members_as_percent_of_their_mean_size": 25.6}, "HSE06 against r²SCAN+rVV10": {"on_each_member's_sign": {"agree": 5, "disagree": 0}, "on_each_pair's_order": {"agree": 5, "disagree": 0, "too_close_to_tell": 5}, "mean_difference": -0.262, "mean_absolute_difference_as_percent_of_the_mean_size": 17.9, "mean_absolute_difference_in_changes_between_members_as_percent_of_their_mean_size": 25.6}}}, {"quantity": "the film's energy over the compound's usual crystal, against free H2O at 0 K, in meV per cation", "methods_and_checks": ["Single points, in VASP unless another code is named, on r²SCAN+rVV10 structures that the learned potential PET-MAD searched, at 0 K with static nuclei. One-shot HSE06 is HSE06's energy and levels on r²SCAN+rVV10's orbitals, without self-consistency. It hasn't been checked against measurements. A search with twice the effort, from another seed, found a lower form, by over 0.02 J/m², in 3 of 34 films with an ending or moved ions that keep their phase. The largest gain was 0.09 J/m², or 8% of their mean surface energy. The records give the forms so found, but a film with no such start may have missed as much."], "members": [{"member": "at -3% biaxial strain", "r²SCAN+rVV10": 521.5, "r²SCAN": 497.5, "PBEsol": 450.6, "LDA": 426.2, "one-shot HSE06": 476.4, "HSE06": 475.6}, {"member": "at -1.5% biaxial strain", "r²SCAN+rVV10": 460.2, "r²SCAN": 429.9, "PBEsol": 395.4, "LDA": 391.2, "one-shot HSE06": 416.3, "HSE06": 415.7}, {"member": "at its crystal's own lattice", "r²SCAN+rVV10": 444.2, "r²SCAN": 407.5, "PBEsol": 384.2, "LDA": 401.0, "one-shot HSE06": 400.6, "HSE06": 399.9}, {"member": "at +1.5% biaxial strain", "r²SCAN+rVV10": 470.9, "r²SCAN": 427.9, "PBEsol": 412.6, "LDA": 449.9, "one-shot HSE06": 428.3, "HSE06": 427.6}, {"member": "at +3% biaxial strain", "note": "Its faces have over 11 μC/cm² of uncancelled charge.", "r²SCAN+rVV10": 533.2, "r²SCAN": 483.4, "PBEsol": 474.2, "LDA": 531.6, "one-shot HSE06": 489.1, "HSE06": 488.3}, {"member": "with its lattice free", "r²SCAN+rVV10": 432.3, "r²SCAN": 396.4, "PBEsol": 373.2, "LDA": 387.6, "one-shot HSE06": 388.4, "HSE06": 387.9}], "agreement": {"margin": 3.0, "all methods": {"on_each_member's_sign": {"agree": 6, "disagree": 0}, "on_each_pair's_order": {"agree": 11, "disagree": 3, "too_close_to_tell": 1}}, "r²SCAN against r²SCAN+rVV10": {"on_each_member's_sign": {"agree": 6, "disagree": 0}, "on_each_pair's_order": {"agree": 13, "disagree": 1, "too_close_to_tell": 1}, "mean_difference": -36.6, "mean_absolute_difference_as_percent_of_the_mean_size": 7.7, "mean_absolute_difference_in_changes_between_members_as_percent_of_their_mean_size": 22.5}, "PBEsol against r²SCAN+rVV10": {"on_each_member's_sign": {"agree": 6, "disagree": 0}, "on_each_pair's_order": {"agree": 15, "disagree": 0}, "mean_difference": -62.0, "mean_absolute_difference_as_percent_of_the_mean_size": 13.0, "mean_absolute_difference_in_changes_between_members_as_percent_of_their_mean_size": 10.9}, "LDA against r²SCAN+rVV10": {"on_each_member's_sign": {"agree": 6, "disagree": 0}, "on_each_pair's_order": {"agree": 13, "disagree": 2}, "mean_difference": -45.8, "mean_absolute_difference_as_percent_of_the_mean_size": 9.6, "mean_absolute_difference_in_changes_between_members_as_percent_of_their_mean_size": 82.2}, "one-shot HSE06 against r²SCAN+rVV10": {"on_each_member's_sign": {"agree": 6, "disagree": 0}, "on_each_pair's_order": {"agree": 15, "disagree": 0}, "mean_difference": -43.9, "mean_absolute_difference_as_percent_of_the_mean_size": 9.2, "mean_absolute_difference_in_changes_between_members_as_percent_of_their_mean_size": 1.9}, "HSE06 against r²SCAN+rVV10": {"on_each_member's_sign": {"agree": 6, "disagree": 0}, "on_each_pair's_order": {"agree": 15, "disagree": 0}, "mean_difference": -44.6, "mean_absolute_difference_as_percent_of_the_mean_size": 9.3, "mean_absolute_difference_in_changes_between_members_as_percent_of_their_mean_size": 2.0}}}, {"quantity": "the film's gap, in eV", "methods_and_checks": ["Single points, in VASP unless another code is named, on r²SCAN+rVV10 structures that the learned potential PET-MAD searched, at 0 K with static nuclei. One-shot HSE06 is HSE06's energy and levels on r²SCAN+rVV10's orbitals, without self-consistency. The crystals' ionisation energies in HSE06, one-shot or self-consistent, against 9 from photoemission on oxides and GaN: 7% off on average (our mark is 10%), and 3 are too large in size; the changes between them are 71% off (mark 50%), and 24 of 27 go the right way. This missed our marks. A search with twice the effort, from another seed, found a lower form, by over 0.02 J/m², in 3 of 34 films with an ending or moved ions that keep their phase. The largest gain was 0.09 J/m², or 8% of their mean surface energy. The records give the forms so found, but a film with no such start may have missed as much. With hydrogen on the faces, the levels depend on which of several nearly tied arrangements is lowest. In 33 of our first 94 watered films with several forms, those within 0.1 eV of each other differed by over 0.5 eV in the vacuum's step, and by up to 1.9 eV, or 30% of an ionisation energy. One-shot gaps are wider than self-consistent ones by 10% in TiO2, 32% in CeO2, and within 5% of them in our other compounds that had both."], "members": [{"member": "at -3% biaxial strain", "r²SCAN+rVV10": 3.21, "one-shot HSE06": 4.46, "HSE06": 4.43}, {"member": "at -1.5% biaxial strain", "r²SCAN+rVV10": 3.51, "one-shot HSE06": 4.78, "HSE06": 4.75}, {"member": "at its crystal's own lattice", "r²SCAN+rVV10": 3.79, "one-shot HSE06": 5.06, "HSE06": 5.03}, {"member": "at +1.5% biaxial strain", "r²SCAN+rVV10": 4.03, "one-shot HSE06": 5.2, "HSE06": 5.09}, {"member": "at +3% biaxial strain", "note": "Its faces have over 11 μC/cm² of uncancelled charge.", "r²SCAN+rVV10": 3.97, "one-shot HSE06": 5.12, "HSE06": 4.96}, {"member": "with its lattice free", "r²SCAN+rVV10": 3.86, "one-shot HSE06": 5.14, "HSE06": 5.1}], "agreement": {"margin": 0.05, "all methods": {"on_each_member's_sign": {"agree": 6, "disagree": 0}, "on_each_pair's_order": {"agree": 12, "disagree": 2, "too_close_to_tell": 1}}, "one-shot HSE06 against r²SCAN+rVV10": {"on_each_member's_sign": {"agree": 6, "disagree": 0}, "on_each_pair's_order": {"agree": 14, "disagree": 0, "too_close_to_tell": 1}, "mean_difference": 1.23, "mean_absolute_difference_as_percent_of_the_mean_size": 33.0, "mean_absolute_difference_in_changes_between_members_as_percent_of_their_mean_size": 17.5}, "HSE06 against r²SCAN+rVV10": {"on_each_member's_sign": {"agree": 6, "disagree": 0}, "on_each_pair's_order": {"agree": 12, "disagree": 2, "too_close_to_tell": 1}, "mean_difference": 1.16, "mean_absolute_difference_as_percent_of_the_mean_size": 31.2, "mean_absolute_difference_in_changes_between_members_as_percent_of_their_mean_size": 32.6}}}, {"quantity": "the crystal's ionisation energy through the film's faces, as their mean, in eV", "methods_and_checks": ["Single points, in VASP unless another code is named, on r²SCAN+rVV10 structures that the learned potential PET-MAD searched, at 0 K with static nuclei. One-shot HSE06 is HSE06's energy and levels on r²SCAN+rVV10's orbitals, without self-consistency. The crystals' ionisation energies in HSE06, one-shot or self-consistent, against 9 from photoemission on oxides and GaN: 7% off on average (our mark is 10%), and 3 are too large in size; the changes between them are 71% off (mark 50%), and 24 of 27 go the right way. This missed our marks. A search with twice the effort, from another seed, found a lower form, by over 0.02 J/m², in 3 of 34 films with an ending or moved ions that keep their phase. The largest gain was 0.09 J/m², or 8% of their mean surface energy. The records give the forms so found, but a film with no such start may have missed as much. With hydrogen on the faces, the levels depend on which of several nearly tied arrangements is lowest. In 33 of our first 94 watered films with several forms, those within 0.1 eV of each other differed by over 0.5 eV in the vacuum's step, and by up to 1.9 eV, or 30% of an ionisation energy. One-shot gaps are wider than self-consistent ones by 10% in TiO2, 32% in CeO2, and within 5% of them in our other compounds that had both."], "members": [{"member": "at -3% biaxial strain", "r²SCAN+rVV10": 6.98, "one-shot HSE06": 7.74, "HSE06": 7.72}, {"member": "at -1.5% biaxial strain", "r²SCAN+rVV10": 7.01, "one-shot HSE06": 7.76, "HSE06": 7.73}, {"member": "at its crystal's own lattice", "r²SCAN+rVV10": 6.77, "one-shot HSE06": 7.53, "HSE06": 7.48}, {"member": "at +1.5% biaxial strain", "r²SCAN+rVV10": 6.72, "one-shot HSE06": 7.46, "HSE06": 7.41}, {"member": "at +3% biaxial strain", "note": "Its faces have over 11 μC/cm² of uncancelled charge."}, {"member": "with its lattice free", "r²SCAN+rVV10": 6.71, "one-shot HSE06": 7.46, "HSE06": 7.42}], "agreement": {"margin": 0.05, "all methods": {"on_each_member's_sign": {"agree": 5, "disagree": 0}, "on_each_pair's_order": {"agree": 7, "disagree": 0, "too_close_to_tell": 3}}, "one-shot HSE06 against r²SCAN+rVV10": {"on_each_member's_sign": {"agree": 5, "disagree": 0}, "on_each_pair's_order": {"agree": 7, "disagree": 0, "too_close_to_tell": 3}, "mean_difference": 0.752, "mean_absolute_difference_as_percent_of_the_mean_size": 11.0, "mean_absolute_difference_in_changes_between_members_as_percent_of_their_mean_size": 5.8}, "HSE06 against r²SCAN+rVV10": {"on_each_member's_sign": {"agree": 5, "disagree": 0}, "on_each_pair's_order": {"agree": 7, "disagree": 0, "too_close_to_tell": 3}, "mean_difference": 0.714, "mean_absolute_difference_as_percent_of_the_mean_size": 10.4, "mean_absolute_difference_in_changes_between_members_as_percent_of_their_mean_size": 12.8}}}, {"quantity": "the mean surface stress, in N/m", "methods_and_checks": ["Single points, in VASP unless another code is named, on r²SCAN+rVV10 structures that the learned potential PET-MAD searched, at 0 K with static nuclei. One-shot HSE06 is HSE06's energy and levels on r²SCAN+rVV10's orbitals, without self-consistency. It hasn't been checked against measurements. A search with twice the effort, from another seed, found a lower form, by over 0.02 J/m², in 3 of 34 films with an ending or moved ions that keep their phase. The largest gain was 0.09 J/m², or 8% of their mean surface energy. The records give the forms so found, but a film with no such start may have missed as much."], "members": [{"member": "at -3% biaxial strain", "r²SCAN+rVV10": 2.01}, {"member": "at -1.5% biaxial strain", "r²SCAN+rVV10": 1.39}, {"member": "at its crystal's own lattice", "r²SCAN+rVV10": 0.78}, {"member": "at +1.5% biaxial strain", "r²SCAN+rVV10": 0.48}, {"member": "at +3% biaxial strain", "note": "Its faces have over 11 μC/cm² of uncancelled charge."}]}, {"quantity": "the vacuum's level beside the polarisation's negative face, over that beside its positive one, in eV", "methods_and_checks": ["Single points, in VASP unless another code is named, on r²SCAN+rVV10 structures that the learned potential PET-MAD searched, at 0 K with static nuclei. One-shot HSE06 is HSE06's energy and levels on r²SCAN+rVV10's orbitals, without self-consistency. It hasn't been checked against measurements. A search with twice the effort, from another seed, found a lower form, by over 0.02 J/m², in 3 of 34 films with an ending or moved ions that keep their phase. The largest gain was 0.09 J/m², or 8% of their mean surface energy. The records give the forms so found, but a film with no such start may have missed as much. With hydrogen on the faces, the levels depend on which of several nearly tied arrangements is lowest. In 33 of our first 94 watered films with several forms, those within 0.1 eV of each other differed by over 0.5 eV in the vacuum's step, and by up to 1.9 eV, or 30% of an ionisation energy."], "members": [{"member": "at -3% biaxial strain", "r²SCAN+rVV10": 0.66, "r²SCAN": 0.66, "PBEsol": 0.62, "LDA": 0.62}, {"member": "at -1.5% biaxial strain", "r²SCAN+rVV10": 0.46, "r²SCAN": 0.46, "PBEsol": 0.42, "LDA": 0.42}, {"member": "at its crystal's own lattice", "r²SCAN+rVV10": -0.12, "r²SCAN": -0.13, "PBEsol": -0.15, "LDA": -0.15}, {"member": "at +1.5% biaxial strain", "r²SCAN+rVV10": -0.34, "r²SCAN": -0.34, "PBEsol": -0.36, "LDA": -0.37}, {"member": "at +3% biaxial strain", "note": "Its faces have over 11 μC/cm² of uncancelled charge.", "r²SCAN+rVV10": -0.69, "r²SCAN": -0.7, "PBEsol": -0.71, "LDA": -0.72}, {"member": "with its lattice free", "r²SCAN+rVV10": -0.18, "r²SCAN": -0.18, "PBEsol": -0.2, "LDA": -0.21}], "agreement": {"margin": 0.05, "all methods": {"on_each_member's_sign": {"agree": 6, "disagree": 0}, "on_each_pair's_order": {"agree": 14, "disagree": 0, "too_close_to_tell": 1}}, "r²SCAN against r²SCAN+rVV10": {"on_each_member's_sign": {"agree": 6, "disagree": 0}, "on_each_pair's_order": {"agree": 14, "disagree": 0, "too_close_to_tell": 1}, "mean_difference": -0.00333, "mean_absolute_difference_as_percent_of_the_mean_size": 0.8, "mean_absolute_difference_in_changes_between_members_as_percent_of_their_mean_size": 0.9}, "PBEsol against r²SCAN+rVV10": {"on_each_member's_sign": {"agree": 6, "disagree": 0}, "on_each_pair's_order": {"agree": 14, "disagree": 0, "too_close_to_tell": 1}, "mean_difference": -0.0283, "mean_absolute_difference_as_percent_of_the_mean_size": 6.9, "mean_absolute_difference_in_changes_between_members_as_percent_of_their_mean_size": 1.8}, "LDA against r²SCAN+rVV10": {"on_each_member's_sign": {"agree": 6, "disagree": 0}, "on_each_pair's_order": {"agree": 15, "disagree": 0}, "mean_difference": -0.0333, "mean_absolute_difference_as_percent_of_the_mean_size": 8.2, "mean_absolute_difference_in_changes_between_members_as_percent_of_their_mean_size": 0.9}}}, {"quantity": "the polar shift in the film's middle, as a percentage of the crystal's", "methods_and_checks": ["Single points, in VASP unless another code is named, on r²SCAN+rVV10 structures that the learned potential PET-MAD searched, at 0 K with static nuclei. One-shot HSE06 is HSE06's energy and levels on r²SCAN+rVV10's orbitals, without self-consistency. It hasn't been checked against measurements. A search with twice the effort, from another seed, found a lower form, by over 0.02 J/m², in 3 of 34 films with an ending or moved ions that keep their phase. The largest gain was 0.09 J/m², or 8% of their mean surface energy. The records give the forms so found, but a film with no such start may have missed as much. With hydrogen on the faces, the levels depend on which of several nearly tied arrangements is lowest. In 33 of our first 94 watered films with several forms, those within 0.1 eV of each other differed by over 0.5 eV in the vacuum's step, and by up to 1.9 eV, or 30% of an ionisation energy."], "members": [{"member": "at -3% biaxial strain", "r²SCAN+rVV10": 102.0}, {"member": "at -1.5% biaxial strain", "r²SCAN+rVV10": 106.0}, {"member": "at its crystal's own lattice", "r²SCAN+rVV10": 110.0}, {"member": "at +1.5% biaxial strain", "r²SCAN+rVV10": 117.0}, {"member": "at +3% biaxial strain", "note": "Its faces have over 11 μC/cm² of uncancelled charge.", "r²SCAN+rVV10": 129.0}, {"member": "with its lattice free", "r²SCAN+rVV10": 110.0}]}]}